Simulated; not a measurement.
{"fragment": "SiH2", "formula": "SiH2", "covered_by": "F*, 14 in the cell, or 14.4 a nm²", "face": "CsCl-type RuSi(110)", "about": "Part of a network of reactions for the thermal atomic layer deposition of RuSi on itself. The slab was cut from the crystal at rev-vdW-DF2's lattice (a = 2.931 Å), and is 6.3 Å thick, with its lowest 50% of atoms held and Ru and Si outermost. In rev-vdW-DF2 it had the lowest surface energy of 8 endings of 5 low-index faces that aren't polar, each in its smallest cell, at chemical potentials midway between those of the film's equilibria with its two neighbouring solids. In rev-vdW-DF2's tests of this slab with Cl, CO and an adatom, a finer k-mesh than the energies' moved an energy of adsorption by up to 0.03 eV (1.5%), a wider cell (where the site was the same) by 0.02 eV (1.1%), and more held layers by 0.04 eV (2.2%), where the percentages are of those energies' mean size. The film is taken to be this form of the crystal, though it may grow in another, or be amorphous.", "method": "Plane-wave PAW DFT in our DFT code. rev-vdW-DF2 made the structures and vibrations, from starts that learned potentials proposed, and r²SCAN+rVV10, optB88-vdW and RPBE are single points on those structures. optB88-vdW is close kin to rev-vdW-DF2, so their agreement shows little. RPBE has no dispersion, so it binds large fragments too weakly, to the slab and to each other. A star marks what is adsorbed. Energies are electronic, with no zero-point energy unless they say so. PET-MAD ran with D3 dispersion. The slab is Ru32Si32, with its lowest 32 atoms held, in a cell of 0.97 nm² by 22.5 Å, with a dipole correction. Its k-mesh is 2×2 shifted for structures and 3×3 for energies, which are extrapolated from a Gaussian smearing of 0.2 eV. Each energy had a search for lower electronic states. rev-vdW-DF2's also tested for a magnet, and the other methods have spin only where it found one. In a bond or a structure the slab's atoms are marked (s) and the layer's (l), and z is from the slab's highest atom under the layer alone. Atoms count as bonded within 1.22 times the sum of their covalent radii plus 0.1 Å, and hollows of different stacking aren't told apart. Wavenumbers are with the slab held still, so by the reduced mass the stretch of a bond to one of its atoms is too low, by up to about half where that atom is much the lighter. The layer is held still too, so the stretch of a heavy atom's bond to one of its light atoms can be several times too low. The layer's copies are spectators, and whatever the equation names is added to them. Every structure has that same count, which stay whole on the slab but are arranged anew, and its energy is taken against the layer alone, as its own search arranged it, which needn't be the lowest way. What is added can squeeze the spectators into the rest of a small cell, which can cost more than on a wide face at this coverage. Only a metal atom that is added, bare or in a complex, may bond to spectators, and not if one of its ligands is their like. Any other bond to one counts as another species, and so as another step. Whether such a layer would form, or last at a process's temperature, isn't tested here.", "the_layer_alone_in_rev-vdW-DF2": {"copies_by_their_bonds": {"F to 1 Si": 8, "F to 1 Ru and 1 Si": 6}, "it_rebuilds_the_face": "It moves atoms of the slab by up to about 1.8 Å."}, "known_errors": ["Against 9 binding energies of H, O and small molecules on Ru, Rh and Ir, derived from measurements, the mean absolute error was 0.33 eV (29% of the mean size) in rev-vdW-DF2, 0.49 (43%) in r²SCAN+rVV10, 0.33 (29%) in optB88-vdW and 0.29 (25%) in RPBE. In rev-vdW-DF2, all of them were too strong. RPBE's error is mostly that of NH₃ and two alkanes, which it binds too weakly or not at all. In rev-vdW-DF2, 7 differences between them of over 0.2 eV (0.61 on average) were 25% off, and 100% had the right sign. So rev-vdW-DF2 missed our pass mark (0.2 eV and 25%, with differences under 50% off and 85% right in sign). Trends between faces are barely tested. No measured case had a halogen, a precursor or a large ligand, or was on Mo or a compound.", "That check is of clean faces. Among spectators only two values were checked, water's binding among O on Ru and CO's barrier to burning among O on Rh (with 0.44 of a layer, against the measured 0.5), and the mean absolute error was 0.18 eV (20% of the mean size) in rev-vdW-DF2, 0.33 (37%) in r²SCAN+rVV10, 0.18 (21%) in optB88-vdW and 0.27 (30%) in RPBE. These are too few for a pass.", "A lower arrangement may exist. A fragment that is no step's reactant has seldom had such a start.", "Of 161 random states and tops on covered faces, a search twice as long from another seed found one lower by over 0.1 eV for 29 (18%), by 1.12 eV at most, and only a higher one for 25. It found one for 1 of the 2 that had none.", "In 14 random cases with no spin in the narrower cells, VASP's r²SCAN+rVV10 gave the saddles' heights over their two ends within 0.008 eV of this program's on average (1.0% of their mean size), and 0.04 eV at worst."], "search": "The learned potential PET-MAD relaxed 128 starts, and then 128 changes to the lowest. Some were set aside, as a spectator rose out of contact with the slab (56 starts); it bonded to a spectator (35 starts); one of the slab's atoms left its site (23 starts); it broke up (1 start). Another learned potential relaxed the lowest again. DFT relaxed 3 of the proposed structures.", "reaction": "SiH4(g) → SiH2* + H2(g)", "its_energy_eV": {"covered": {"rev-vdW-DF2": -0.74, "r²SCAN+rVV10": -1.03, "optB88-vdW": -0.53, "RPBE": 0.06, "range": "1.09 eV, 185% of their mean size (0.50 eV without RPBE)", "signs": "differ, but only by RPBE's"}, "clean": {"rev-vdW-DF2": -0.82, "r²SCAN+rVV10": -0.82, "optB88-vdW": -0.71, "RPBE": -0.39}}, "rise_from_the_clean_face_eV": {"rev-vdW-DF2": 0.08, "r²SCAN+rVV10": -0.21, "optB88-vdW": 0.18, "RPBE": 0.45, "range": "0.66 eV, 287% of their mean size (0.39 eV without RPBE)", "signs": "differ"}, "in_rev-vdW-DF2": {"bonded": "Si to 2 Ru and 2 Si", "bonded_on_the_clean_face": "Si to 2 Ru and 2 Si", "bonds_to_the_slab_Å": {"Si1–Ru(s)": [2.38, 2.65], "Si1–Si(s)": [2.83, 2.88]}, "own_bonds_Å": {"Si1–H2": 1.49, "Si1–H3": 1.48}, "bader_charge_e": 0.59, "bader_charges_e": {"Si1": 1.77, "H2": -0.59, "H3": -0.58}, "work_function_eV": {"the_layer_alone": 7.02, "with_it": 6.48}, "wavenumbers_cm-1": "162 199 305 530 578 716 965 2187 2212", "to_the_nearest_spectators_Å": ["H3–F(l) 2.54", "Si1–F(l) 2.61", "Si1–F(l) 2.63"], "structure_Å": "Si1 0.00 0.00 0.46; H2 -1.02 0.50 1.41; H3 1.28 -0.17 1.19; Si(s) -0.57 -2.76 0.15; Si(s) -1.45 1.38 -1.60; Ru(s) 1.04 1.22 -1.65; Ru(s) -0.77 -1.06 -1.53; F(l) 3.79 -0.36 1.48; F(l) 0.79 2.45 0.92; F(l) -0.13 -2.34 1.65"}, "doubts": ["Some of these results are doubtful; see the notes after them."], "notes_on_the_results": {"doubts": ["SiH2*, with the layer, moves an atom of the slab by about 2.21 Å, so it doesn't simply lie on the face as that was cut.", "In rev-vdW-DF2 1 of 3 starts of SiH2* didn't stay as they were. The lowest of those bonded to a spectator, or changed or pushed off one, 0.16 eV below the given state, which may be short-lived.", "The layer itself may not last. In rev-vdW-DF2 a structure of it in which one of the slab's atoms left its site lay 0.85 eV lower, and was set aside."]}, "run_times": ["a search for a fragment's layers with the learned potential PET-MAD (84 atoms): 1,757 s on 16 vCPUs (AMD EPYC).", "anneals by molecular dynamics, and relaxations with a learned potential, and not DFT (78 atoms): 114 s on one shared H100.", "relaxations with a learned potential, and not DFT, 2 runs (78 to 81 atoms): 2 to 3 s each on one shared H100.", "rev-vdW-DF2 relaxation of a slab in our DFT code, 8 runs (78 to 81 atoms): 54 to 184 s each on 16 vCPUs (AMD EPYC, Intel Xeon).", "rev-vdW-DF2 single point on a slab in our DFT code, with a search for lower electronic states, 5 runs (78 to 81 atoms): 32 to 346 s each on 16 vCPUs (AMD EPYC, Intel Xeon).", "a search for a fragment's poses with the learned potential PET-MAD (67 atoms): 90 s on 16 vCPUs (AMD EPYC).", "a search for a fragment's poses among spectators with the learned potential PET-MAD (81 atoms): 1,117 s on 16 vCPUs (Intel Xeon).", "r²SCAN+rVV10 single point on a slab in our DFT code, with a search for lower electronic states, 3 runs (78 to 81 atoms): 138 to 212 s each on 16 vCPUs (AMD EPYC, Intel Xeon).", "optB88-vdW single point on a slab in our DFT code, with a search for lower electronic states, 3 runs (78 to 81 atoms): 33 to 63 s each on 16 vCPUs (AMD EPYC, Intel Xeon).", "RPBE single point on a slab in our DFT code, with a search for lower electronic states, 3 runs (78 to 81 atoms): 21 to 46 s each on 16 vCPUs (AMD EPYC, Intel Xeon).", "rev-vdW-DF2 force constants of an adsorbate by finite differences in our DFT code (81 atoms): 207 s on 16 vCPUs (AMD EPYC)."]}